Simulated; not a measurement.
{"material": "Pm-3n Nb₃Sn(111) on P6₃/mmc Pt₂Si₃(0001)", "family": "joints between two conductors", "design": {"substrate": "Pt2Si3", "film": "Nb3Sn", "fit": 1}, "method": "One abrupt interface between two stoichiometric slabs in vacuum, at 0 K, with the film strained to the substrate. Indices are on the axes of each space group's standard setting. Each crystal was relaxed beforehand in r²SCAN+rVV10 in VASP. The learned potential PET-MAD ranked its faces and endings, and with D3 chose the arrangement, and but for magnetic metals and some other magnets set the film's thinning and inner displacements and each slab's far face, which DFT holds as they are. r²SCAN+rVV10 in our DFT code (PAW, 480 eV, dipole correction) relaxed up to 6 Å on each side of the interface, and the same atoms of each slab alone, for up to three pairs of endings. The values are those of the pair with the highest work of separation less the cost of its two cuts, which is the potential's less what the bare slabs gain in DFT.", "check_against_measurements": {"summary": "The works were compared with published values for 30 pairs. The 6 pairs of solid elements, whose values rest on estimated surface energies, were 0.27 J/m² off (root mean square), but the 24 of a metal on a carbide, nitride or boride, mostly measured as liquid drops and then raised by 28% (the median by which the solid metals' calculated surface energies exceed their liquids' measured surface tensions), were 1.3 J/m² too high on average, and their differences hardly beat predicting none (1.15 against 1.26 J/m²). The work functions of 41 faces, nearly all of elements, were 0.31 eV off, and 0.11 eV too low on average. Works between other compounds, and the distance, are unchecked. About a fifth of the library was added after this comparison: most of its magnets, ordered alloys and semimetals, every crystal of over 24 atoms, and those with Pr, Nd or a noble gas.", "properties": {"work of separation": {"bar": "missed, with an error in a change of 1.18 J/m², against a bar of 0.45 and 1.44 for predicting no change", "least_change_taken_as_resolved": "1.45 J/m²"}, "contact potential": {"bar": "missed, with an error in a change of 0.41 eV, against a bar of 0.30 and 0.82 for predicting no change", "least_change_taken_as_resolved": "0.45 eV"}}}, "warnings": ["Nothing tests how far the two crystals would react in time, or whether this interface could be grown. Other faces, endings or oxygen contents can give very different values."], "caution": "Some of these results are doubtful; see the notes after them.", "substrate": {"formula": "Pt2Si3", "space_group": "P6_3/mmc", "lattice_lengths_A": [3.903, 3.903, 12.003], "face": "(0001)", "cells_in_the_ending": 1, "outer_planes_before_relaxing": "Pt, Si at 0.9 Å, Si at 2.4 Å", "on_the_relaxed_bare_face": "each element's outermost atom lies at a depth of 0.0 Å for Pt and 0.6 Å for Si", "bare_work_function_eV": 4.42}, "film": {"formula": "Nb3Sn", "space_group": "Pm-3n", "lattice_lengths_A": [5.291, 5.291, 5.291], "face": "(111)", "cells_in_the_ending": 1, "outer_planes_before_relaxing": "Nb₃, Sn at 0.8 Å, Nb₃ at 1.5 Å, Sn at 2.3 Å", "on_the_relaxed_bare_face": "each element's outermost atom lies at a depth of 0.0 Å for Nb and 0.4 Å for Sn", "note": "The lattice lengths are the unstrained crystal's, and the bare levels the strained film's.", "bare_work_function_eV": 3.75}, "fit": "1 cell of Nb₃Sn(111) on 4 of Pt₂Si₃(0001), with [1-10] along [11-20], in 52.8 Å² and 72 atoms; the film is strained by +4.3% and +4.3% in the plane and −4.2% along its normal", "values": {"work_of_separation_J_per_m2": 4.01, "shortest_distance_across_A": 2.69, "contact_potential_eV": -0.66}, "standard_errors": {}, "definitions": {"work_of_separation_J_per_m2": "The energy to part the interface into two relaxed slabs, with the film still strained.", "shortest_distance_across_A": "The shortest distance between an atom of the substrate and one of the film.", "contact_potential_eV": "The film's work function less the substrate's, on the bare faces that join."}, "search": ["the learned potential PET-MAD, with D3's dispersion, relaxed 96 placings of 6 pairs of endings, and has a work of separation of 4.19 J/m² for this one", "Pt₂Si₃ ends, before relaxing and in one cell of its face, in Pt, Si at 0.9 Å, Si at 2.4 Å", "Nb₃Sn ends, before relaxing and in one cell of its face, in Nb₃, Sn at 0.8 Å, Nb₃ at 1.5 Å, Sn at 2.3 Å"], "other_endings": ["in the same DFT with Pt₂Si₃ ending in Si, Pt at 0.9 Å, Si at 2.2 Å, which ranks 0.34 J/m² behind: contact potential −0.63 eV and work of separation 3.57 J/m², with a bare work function of 4.38 eV for Pt₂Si₃ and Nb–Si nearest across (its joined cell's furthest atom, of Nb, moved 1.35 Å; less sure, for a rearranged joined cell)", "in the same DFT with Pt₂Si₃ ending in Si, Pt at 1.4 Å, Si at 2.2 Å, which ranks 0.68 J/m² behind: contact potential −0.41 eV and work of separation 3.30 J/m², with a bare work function of 4.16 eV for Pt₂Si₃ and Nb–Si nearest across (its joined cell's furthest atom, of Si, moved 0.55 Å)"], "bonding": "shortest distance across 2.69 Å (Nb–Si, the film's atom first); contacts within 1.17 times their covalent radii and 0.7 Å of both atoms' shortest: Nb–Si 17.1 per nm² at 2.69–3.08 Å, Nb–Pt 22.7 per nm² at 2.75–3.25 Å, Sn–Pt 5.7 per nm² at 3.10–3.11 Å", "structure": {"cell_A": [[7.805, 0.0, 0.0], [-3.903, 6.759, 0.0], [0.0, 0.0, 35.84]], "symbols": "Si Pt Si Si Pt Si Pt Si Si Pt Si Pt Si Si Pt Si Pt Si Si Pt Si Pt Si Si Pt Si Pt Si Si Pt Si Pt Si Si Pt Si Pt Si Si Pt Sn Nb Nb Nb Sn Nb Nb Nb Sn Nb Nb Nb Sn Nb Nb Nb Sn Nb Nb Nb Sn Nb Nb Nb Sn Nb Nb Nb Sn Nb Nb Nb", "substrate_atoms": 40, "positions_from_the_learned_potential_A": [[7.8, 0.01, 6.6], [-0.01, 2.26, 7.4], [1.95, 1.13, 8.34], [0.0, 2.25, 9.9], [1.95, 1.12, 10.75], [0.01, 0.06, 12.13], [2.07, 1.26, 13.45], [-0.02, 2.06, 14.51], [2.27, 1.23, 15.81], [0.27, 1.93, 16.94], [5.85, 3.39, 6.6], [-1.96, 5.64, 7.4], [-0.01, 4.51, 8.34], [-1.95, 5.63, 9.9], [0.0, 4.5, 10.75], [5.82, 3.39, 12.13], [0.0, 4.39, 13.45], [-1.98, 5.67, 14.07], [-0.11, 4.25, 15.82], [-1.98, 5.68, 16.41], [3.9, 0.01, 6.6], [3.9, 2.26, 7.4], [5.85, 1.13, 8.34], [3.9, 2.25, 9.9], [5.86, 1.12, 10.75], [0.02, 6.75, 12.14], [5.85, 1.17, 13.45], [4.1, 2.4, 14.49], [5.86, 1.14, 17.87], [4.07, 2.67, 16.94], [1.94, 3.39, 6.6], [1.95, 5.64, 7.4], [3.9, 4.51, 8.34], [1.95, 5.63, 9.9], [3.9, 4.5, 10.75], [1.94, 3.4, 12.02], [3.72, 4.61, 13.45], [1.74, 5.8, 14.51], [3.67, 4.76, 15.82], [1.54, 5.58, 16.95], [-1.94, 5.65, 29.24], [4.87, 2.7, 28.35], [1.12, 6.25, 28.35], [-0.08, 1.23, 28.35], [1.97, 3.39, 27.9], [-1.02, 3.84, 27.13], [3.08, 0.59, 27.13], [3.84, 5.76, 27.13], [5.87, 1.14, 26.16], [0.95, 5.12, 25.7], [0.98, 1.65, 25.7], [3.97, 3.41, 25.7], [-1.93, 5.65, 24.9], [2.97, 6.16, 24.15], [-0.93, 2.88, 24.15], [3.86, 1.14, 24.15], [1.97, 3.39, 23.41], [0.94, 0.62, 22.71], [4.88, 3.89, 22.71], [0.08, 5.66, 22.71], [5.87, 1.14, 21.95], [2.97, 1.64, 21.21], [2.99, 5.14, 21.21], [-0.07, 3.4, 21.22], [-1.93, 5.65, 20.58], [4.89, 2.88, 19.73], [0.94, 6.19, 19.73], [0.05, 1.11, 19.73], [1.95, 3.39, 19.09], [-0.88, 4.02, 18.38], [2.85, 0.63, 18.39], [3.92, 5.53, 18.41]], "relaxed_positions_A": [[7.8, 0.01, 6.6], [-0.01, 2.26, 7.4], [1.95, 1.13, 8.34], [0.0, 2.25, 9.9], [1.95, 1.12, 10.75], [0.01, 0.07, 12.13], [2.1, 1.22, 13.44], [-0.01, 2.03, 14.48], [2.26, 1.25, 15.82], [0.26, 1.96, 16.92], [5.85, 3.39, 6.6], [-1.96, 5.64, 7.4], [-0.01, 4.51, 8.34], [-1.95, 5.63, 9.9], [0.0, 4.5, 10.75], [5.79, 3.39, 12.12], [-0.03, 4.35, 13.44], [-1.96, 5.65, 14.11], [-0.07, 4.2, 15.82], [-1.96, 5.65, 16.45], [3.9, 0.01, 6.6], [3.9, 2.26, 7.4], [5.85, 1.13, 8.34], [3.9, 2.25, 9.9], [5.86, 1.12, 10.75], [0.02, 6.73, 12.12], [5.84, 1.16, 13.43], [4.1, 2.4, 14.48], [5.85, 1.15, 17.88], [4.03, 2.66, 16.92], [1.94, 3.39, 6.6], [1.95, 5.64, 7.4], [3.9, 4.51, 8.34], [1.95, 5.63, 9.9], [3.9, 4.5, 10.75], [1.95, 3.4, 12.12], [3.75, 4.64, 13.44], [1.74, 5.78, 14.49], [3.65, 4.74, 15.83], [1.54, 5.58, 16.92], [-1.96, 5.66, 29.23], [4.85, 2.7, 28.34], [1.1, 6.26, 28.34], [-0.1, 1.24, 28.34], [1.95, 3.4, 27.89], [-1.04, 3.84, 27.12], [3.06, 0.59, 27.12], [3.82, 5.77, 27.12], [5.85, 1.14, 26.15], [0.93, 5.13, 25.69], [0.96, 1.66, 25.7], [3.96, 3.41, 25.69], [-1.95, 5.65, 24.89], [2.95, 6.17, 24.14], [-0.95, 2.88, 24.14], [3.84, 1.15, 24.14], [1.95, 3.4, 23.41], [0.93, 0.65, 22.69], [4.83, 3.9, 22.7], [0.08, 5.65, 22.69], [5.85, 1.15, 21.96], [2.96, 1.63, 21.23], [2.97, 5.16, 21.22], [-0.09, 3.41, 21.23], [-1.96, 5.65, 20.55], [4.88, 2.89, 19.73], [0.92, 6.19, 19.73], [0.04, 1.11, 19.73], [1.94, 3.4, 19.09], [-0.9, 3.99, 18.37], [2.86, 0.64, 18.37], [3.88, 5.57, 18.37]], "largest_force_eV_per_A": 0.004}, "notes_on_the_results": {"warnings": ["The joined cell has rearranged, moving an atom of Si in Pt₂Si₃ by 2.0 Å, and another search could end elsewhere.", "The crystals have begun to react or mix, and the values include that. These atoms have lost at least half of their shortest bonds to their own crystal, and are bonded to the other: 1 Si of Pt₂Si₃ (from Si to Nb)."]}, "run_times": ["structure search with the learned potential PET-MAD and D3 (72 atoms): 331 s on 16 vCPUs (AMD EPYC).", "r²SCAN+rVV10 relaxation of a slab in our DFT code, 7 runs (32 to 72 atoms): 47 to 605 s each on 16 vCPUs (AMD EPYC, Intel Xeon).", "r²SCAN+rVV10 single point of a slab in our DFT code, 7 runs (32 to 72 atoms): 29 to 225 s each on 16 vCPUs (AMD EPYC, Intel Xeon)."]}